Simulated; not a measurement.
{"material": "amorphous Zn₀.₆Ba₀.₄O₁ on GaN", "family": "amorphous insulators on GaN and silicon carbide", "design": {"channel": "GaN", "host": "Zn", "guest": "Ba", "share": 0.4, "nitrogen": 0}, "what": "band alignment of amorphous Zn₀.₆Ba₀.₄O₁ on GaN(0001)", "method": "The line-up is the mean of 10 stacks in r²SCAN, and the insulator's edges are the median of 6 vibrating cells in dielectric-dependent PBE0. All were quenched with the learned potential PET-MAD. The channel's edges are HSE06's, with spin–orbit coupling. The code is our DFT code, but for the channel's lattice and spin–orbit shift and the permittivity, which are VASP's. The interfaces are abrupt, with no interlayer. A stack has a gap if r²SCAN gives it over 0.3 eV at its one k-point. The others are averaged in, and the barriers are unsound if they are the majority. The optical permittivity is from r²SCAN in VASP.", "check_against_measurements": {"summary": "Barriers for holes were compared with 18 photoemission values from three groups, mostly of simple oxides on GaN. A change of insulator within one group's values was 0.63 eV off, against 1.03 eV for predicting no change, but among the metal oxides alone it was hardly better than predicting no change. Barriers for electrons failed the same check (1.6 eV off, no better than no change), and oxynitrides, the interface's own dipole and the other properties are unchecked.", "properties": {"barrier for holes": {"bar": "missed, with an error in a change of 0.63 eV, where 0.5 was allowed and predicting no change gives 1.03", "least_change_taken_as_resolved": "0.65 eV"}}, "failed": {"barrier for electrons": "an error in a change of 1.63 eV, against a bar of 0.50 and 1.60 for predicting no change"}}, "known_limit": "Against 12 measured cases on GaN and SiC, ten of this method's conduction edges were within about 0.8 eV, as often high as low. MgO's was about 3 eV too low, and that of an oxide of Al and Ti 1.5 eV too high. So a change in the barrier for electrons between insulators was no better than predicting none.", "caveats": ["By our own rule, a cell is partly crystallised if its cations' strongest Bragg peak is over half a perfect crystal's. Glassy ones have 0.15 to 0.4 of it, and some lie between.", "The hybrid's gaps of these glasses can miss those of real films by about 2 eV either way. Silica's is 9.9 eV against a measured 8.9 (Afanas'ev and Stesmans, 2000), and MgO's barriers on GaN are 2.3 eV for holes and 0.1 for electrons, against a measured 1.2 and 2.8 (Supardan and colleagues, 2019)."], "against_photoemission": "This very pair wasn't compared. In the check's ZnO on GaN, the barrier for holes is 0.71 eV below one group's measured value. This design may miss by another amount.", "percent_of_stacks_with_a_gap": 100.0, "channel_gap_ev": 3.154, "values": {"electron_barrier_ev": 0.553, "hole_barrier_ev": 0.292, "insulator_gap_ev": 3.999, "density_g_cm3": 5.106, "optical_permittivity": 3.579}, "standard_errors_of_sampling": {"electron_barrier_ev": 0.066, "hole_barrier_ev": 0.063, "insulator_gap_ev": 0.041, "density_g_cm3": 0.051, "optical_permittivity": 0.031}, "partly_crystallised_but_counted_with_the_rest": {"stacks": "0 of 10", "cells_of_the_glass": "0 of 6"}, "definitions": "The barrier for holes is the channel's valence edge less the insulator's, and that for electrons is the insulator's conduction edge less the channel's. By our own rule, the glass's valence edge passes over one filled level for every 20 anions, which in oxides usually puts it 0.2 to 0.7 eV under the highest, and with nitrogen can put it further. Its conduction edge passes over up to as many empty levels that are spread over fewer than ten atoms.", "run_times": ["r²SCAN and HSE06 on the channel's crystal in our DFT code (4 atoms): 11 s on 16 vCPUs (Intel Xeon).", "melt, quench and vibrations of the glass with PET-MAD, 6 runs (114 atoms): 1,185 to 1,468 s each on 4 vCPUs (AMD EPYC, Intel Xeon).", "r²SCAN relaxation of the glass in our DFT code, 6 runs (114 atoms): 325 to 1,140 s each on 16 vCPUs (Intel Xeon).", "levels of the glass in our DFT code, once with HSE06 and twice with dielectric-dependent PBE0, 6 runs (114 atoms): 638 to 1,813 s each on 16 vCPUs (Intel Xeon).", "melt and quench of the insulator on the channel with PET-MAD, 10 runs (297 atoms): 669 to 1,508 s each on 16 vCPUs (AMD EPYC, Intel Xeon).", "r²SCAN relaxation of the stack in our DFT code, 10 runs (387 atoms): 534 to 1,315 s each on 16 vCPUs (Intel Xeon)."]}